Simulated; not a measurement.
{"formula": "ScNi8P2", "space_group": "C2/m", "property": "optical response and colour of a metal", "method": {"name": "r²SCAN", "program": "dft", "known_error": "In our tests on 21 metals, its reflectance near 633 nm missed the measured one by 4 percentage points in the median, but by 19 to 28 in copper, TiN and AuAl₂, and in an earlier test by 38 in VN."}, "notes": ["The spectrum is that of independent particles, without local fields or spin–orbit coupling. The free electrons' damping isn't calculated, but taken as 0.1 eV. The transitions between bands are smeared by 0.1 eV, and their lifetimes, which would smooth peaks and dips, are left out.", "A reflectance is a flat surface's at normal incidence, and the colour is that of its mirror reflection in daylight. They and ε are means over polarisations. The film is free-standing and has that mean ε, and the sunlight is AM1.5G. The sphere is far smaller than the wavelength, and a value for a range is a mean over photon energy.", "The lowest plasmon is taken as the first energy at which ε₁ rises through zero with an ε₂ under 2, or under 5 if that zero is sharp. The strongest peak of energy loss can lie far higher. Over 8 eV ε₁ often grazes zero, so the plasmon can be many eV wide, and another zero could have counted. Its energy hasn't been tested against measurement."], "structure": {"cell": {"a": 10.538, "b": 3.6, "c": 8.361, "beta": 126.48}, "sites": [["Sc", "2a", 0, 0, 0], ["Ni", "4i", 0.037, 0, 0.3831], ["Ni", "4i", 0.2432, 0, 0.885], ["Ni", "4i", 0.3178, 0, 0.6494], ["Ni", "4i", 0.3399, 0, 0.3668], ["P", "4i", 0.4302, 0, 0.1952]], "relaxed_in": "r²SCAN", "starting_structure": "a calculated one, made by putting other elements into a structure from the Materials Project or the Crystallography Open Database and relaxing it with the learned potential PET-OMat"}, "values": {"unscreened_plasma_energy_of_free_electrons_eV": 3.41, "least_unscreened_plasma_energy_over_polarisations_eV": 2.96, "polarisation_of_plasmon_and_onset": "in the direction in which the crystal conducts best", "lowest_plasmon_eV": 18.82, "interband_onset_eV": null, "reflectance_percent": {"450 nm": 53, "550 nm": 58, "633 nm": 60, "650 nm": 60}, "permittivity_at_633_nm": {"ε1": -6.4, "ε2": 19}, "interband_ε2": {"0.5 eV": 104, "0.75 eV": 62, "1 eV": 45, "1.25 eV": 34, "1.5 eV": 25, "2 eV": 19, "3 eV": 10, "5 eV": 6.0}, "plasmonic_quality_−ε1/ε2_at_633_nm": 0.34, "colour_CIELAB": {"L*": 81, "a*": 0, "b*": 5, "C*": 5}, "sunlight_absorbed_by_an_opaque_piece_percent": 36, "daylight_through_a_10_nm_film_percent": 25, "width_of_hyperbolic_range_eV": 0.0, "absorption_of_a_small_sphere_in_water_um2_per_um3": {"400 to 700 nm": 19, "700 to 1350 nm": 4.6}, "mean_interband_ε2_from_800_to_2500_nm": 50}, "ground_state": {"method": "r²SCAN", "program": "dft", "energy_above_hull_meV_per_atom": 40, "magnetic_order": "none"}, "notes_on_the_results": {"notes": ["The free electrons' plasma energy is 3.41 eV (3.9 nearly perpendicular to the bc plane, 3.4 along b and 3.0 at 5° from c). The plasmon is given for light polarised in the direction in which the crystal conducts best. That polarisation's ε₁ first rises through zero at 5.10 eV, but with an ε₂ of 6.5 that is too damped to count as a plasmon. The lowest zero that is sharp, or has little loss, is the plasmon at 18.82 eV.", "For light polarised in the direction in which the crystal conducts best, the ε₂ of the transitions between bands is already over 1 at 0.3 eV, the lowest energy that is looked at, so no onset is given. A clear window, in which it stays under 1 just above the plasmon, is looked for only where the plasmon lies under 5 eV.", "At 633 nm, depending on the polarisation, the reflectance runs from 57 to 64%, a contrast of 7 points.", "The absorption of a small sphere of it in water has no strong, clear peak between 0.5 and 5 eV, but rises to 68 μm² per μm³ by 5 eV. The sphere's plasmon needs ε₁ near −3.5 and a small ε₂.", "From 4.61 eV to 6.04 eV, ε₁ is negative for one polarisation and positive for another, and that is the widest of several such stretches. But to count as hyperbolic it has to be larger in size than ε₂ in both, and no such range is 0.05 eV wide. Within that stretch it comes nearest at 5.56 eV, where ε is −0.85 + 5.8i at 47° from a and 0.88 + 6.1i at 10° from c."]}, "run_times": {"this_property": ["r²SCAN single point with independent-particle optics (11 atoms, 480 k-points, 240-point k-mesh for the optics, 172 bands, k·p interpolation between the k-points): 55 s on 16 vCPUs (AMD EPYC)."]}}